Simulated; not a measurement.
{"formula": "Nb3V4Fe2", "space_group": "P-1", "property": "orbital make-up of the electronic states", "method": {"name": "r²SCAN, with Löwdin's projections of the states", "program": "our DFT code", "known_error": "In our tests on 61 crystals, our DFT code and VASP agreed within 0.05 eV on a centre and 1 point on a share nine times in ten, but another choice of orbitals often changes a share by 10 to 60% of itself, and typically moves a centre by 0.1 eV, or by 0.3 for an early metal's d and 0.7 for a metal's p."}, "notes": ["Our DFT code projects the states on free atoms' orbitals, made orthogonal by Löwdin's method, and our own script averages over energy, so counts and shares are approximate.", "A shell's centre is the mean energy of the middle 80% of its filled states, over all its element's atoms, and its marks are the means around their 10% and 90% points. Its count includes its share of the bonds, so a formally empty shell has one too.", "Energies are from the Fermi level, and states are counted down to −12 eV, or −17 for Nb 4d and V 3d. A shell may have gaps between its marks, so its centre is a mean and needn't be a level. Weight in a distant band can pull a mark far out, and the centre too.", "Densities of states are of both spins, and are converged to about 5%, except beside narrow peaks and in dips. Those at the Fermi level are averaged over about 0.1 eV, so beside a steep edge they take in its tail.", "The rest of the states lies in shells that aren't named, such as most elements' outer s, or in no orbital, as between the atoms. Most metals' empty p shells aren't projected on, so their neighbours' counts and shares take in part of that weight.", "The remaining notes are on the crystal's structure and ground state.", "r²SCAN puts the magnetic metals Cr, Fe and Co too low in energy beside many of their compounds, so one that has been made can seem unstable, most of all where that element is among its competing phases.", "r²SCAN can give a metal moments that are too large, or that the real one lacks, and can choose the wrong order."], "caution": "The crystal's structure or ground state is in some doubt; see the notes after the results.", "structure": {"cell": {"a": 4.951, "b": 4.952, "c": 12.207, "alpha": 89.57, "beta": 89.38, "gamma": 60.52}, "sites": [["Nb", "2i", 0.1615, 0.6664, 0.2075], ["Nb", "2i", 0.1686, 0.6678, 0.4574], ["Nb", "2i", 0.496, 0.0017, 0.1234], ["V", "1a", 0, 0, 0], ["V", "1f", 0.5, 0, 0.5], ["V", "2i", 0.1669, 0.1659, 0.3322], ["V", "2i", 0.1739, 0.6648, 0.8351], ["V", "2i", 0.3339, 0.3344, 0.6678], ["Fe", "1c", 0, 0.5, 0], ["Fe", "1e", 0.5, 0.5, 0], ["Fe", "2i", 0.3328, 0.8343, 0.6672]], "relaxed_in": "r²SCAN", "starting_structure": "a guess, made by putting other elements into another crystal's structure, and relaxing or resizing it with learned potentials"}, "values": {"filled_shells": {"Nb 4d": {"electrons_per_atom": 4.3, "centre_eV": -2.02, "lower_mark_eV": -3.9, "upper_mark_eV": -0.7}, "V 3d": {"electrons_per_atom": 4.0, "centre_eV": -1.77, "lower_mark_eV": -3.6, "upper_mark_eV": -0.5}, "Fe 3d": {"electrons_per_atom": 6.8, "centre_eV": -2.48, "lower_mark_eV": -3.9, "upper_mark_eV": -0.9}}, "states_at_the_fermi_level_per_eV_per_atom": 0.79, "mean_states_per_eV_per_atom_in_ranges_from_the_fermi_level": {"−1.5 to 0 eV": 1.21, "−0.3 to 0 eV": 0.75, "0 to 0.3 eV": 0.88, "0 to 1.5 eV": 1.08}, "shares_at_the_fermi_level_percent": {"V 3d": 46, "Nb 4d": 27, "Fe 3d": 19, "the rest": 8}, "states_at_the_fermi_level_per_eV_per_atom_of_its_element": {"Nb 4d": 0.64, "V 3d": 0.82, "Fe 3d": 0.68}}, "ground_state": {"method": "r²SCAN", "program": "our DFT code", "energy_above_hull_meV_per_atom": 5, "magnetic_order": "ferrimagnetic", "kind_of_order_is_decided_in_this_method": false}, "notes_on_the_results": {"notes": ["Within 1.5 eV of the Fermi level the density of states, per eV and atom and averaged over about 0.1 eV, is highest (2.19) at the lower end of that range. Within 1.5 eV of the Fermi level it is lowest (0.68) at −0.35 eV.", "The remaining notes are on the crystal's structure and ground state.", "The magnetic order is undecided, since the lowest states are too close to rank with confidence."]}, "run_times": {"this_property": ["Our DFT code, r²SCAN single point with density of states (18 atoms, 192 k-points, 1,350-point k-mesh for the density of states, spin-polarised): 6.2 min on 16 vCPUs (AMD EPYC)."]}}